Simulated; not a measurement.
{"formula": "CaLaPd", "space_group": "I4mm", "property": "core-level shift in X-ray photoemission", "of": {"line": "Pd 3d", "reference": "palladium, in space group 225"}, "method": {"name": "r²SCAN without spin–orbit coupling, with a core electron lifted to the Fermi level on one atom in a supercell of 27 atoms, and the valence electrons relaxed (ΔSCF). Our own script subtracts the reference crystal's result", "program": "VASP 6.6.1", "known_error": "In our tests on 43 lines of metals it missed the measured shifts by 0.3 eV on average, and Pd's and Pt's in intermetallics were about 0.6 too high."}, "notes": ["A positive shift is a higher binding energy than the reference's. The initial-state part is from the level's depth in the ground state, and the screening part is positive where the hole is screened less well than in the reference. Satellites, vibrations and surfaces are left out.", "The level's depth is from the crystal's own cell, and the screening part from two runs of the supercell with the same settings, with the hole and without. There the hole's atom is a species of its own, and the others may have softer PAW files.", "The reference was calculated at its measured structure."], "structure": {"cell": {"a": 3.641, "c": 13.495}, "sites": [["Ca", "2a", 0, 0, 0], ["La", "2a", 0, 0, 0.2552], ["Pd", "2a", 0, 0, 0.6346]], "relaxed_in": "r²SCAN", "starting_structure": "a calculated one from the Alexandria database"}, "values": {"binding_energy_from_the_fermi_level_eV": 336.51, "binding_energy_shift_eV": 1.43, "initial_state_part_eV": 0.78, "screening_part_eV": 0.64, "counted_from": "the Fermi level", "reference_counted_from": "the Fermi level"}, "ground_state": {"method": "r²SCAN", "program": "our DFT code", "energy_above_hull_meV_per_atom": 89, "magnetic_order": "none"}, "run_times": {"this_property": ["VASP, r²SCAN ground state with its core levels, 2 runs: 15 s (1 atom, 24×24×24 k-mesh) and 61 s (3 atoms, 2,352 k-points) on 16 vCPUs (AMD EPYC).", "VASP, r²SCAN ΔSCF core-level binding energy from a ground state and a core-hole run, 2 runs (27 atoms): 4.9 min (4×4×4 k-mesh) and 5.3 min (3×3×3 k-mesh) on 16 vCPUs (AMD EPYC).", "Together these used 3.0 vCPU-hours.", "Its runs, timed or not, include those on its reference."]}}